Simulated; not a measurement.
{"formula": "Cu2MgSiSe4", "space_group": "I-42m", "property": "band gap", "method": {"name": "HSE06, without phonons or spin–orbit coupling, but for the values that name the coupling", "program": "dft", "known_error": "In our tests on 80 compounds of Cu or Ag, HSE06 missed the measured gap by 0.35 eV on average, and was usually too narrow."}, "structure": {"cell": {"a": 5.681, "c": 10.869}, "sites": [["Cu", "4d", 0, 0.5, 0.25], ["Mg", "2a", 0, 0, 0], ["Si", "2b", 0, 0, 0.5], ["Se", "8i", 0.228, 0.228, 0.3718]], "relaxed_in": "r²SCAN", "starting_structure": "a calculated one from the Open Quantum Materials Database"}, "values": {"band_gap_eV": 2.01, "gap_type": "direct", "valence_top_at": "Γ", "conduction_bottom_at": "Γ", "least_direct_gap_eV": 2.01, "band_gap_with_spin_orbit_eV": 1.98}, "ground_state": {"method": "r²SCAN", "program": "dft", "energy_above_hull_meV_per_atom": 15, "band_gap_eV": 1.24, "magnetic_order": "none"}, "notes_on_the_results": {"notes": ["The gap with spin–orbit coupling is HSE06's, less the 0.03 eV that the coupling takes from the gap in r²SCAN on this structure."]}, "run_times": {"this_property": ["HSE06 single point with band energies (8 atoms, 5×5×5 k-mesh, bands at 2 k-points): 36 s on 16 vCPUs (AMD EPYC).", "r²SCAN+SOC single point with band energies (8 atoms, 75 k-points, with a search for the band edges over many further k-points): 26 s on 16 vCPUs (AMD EPYC).", "Together these used 17 vCPU-minutes.", "Of these, the runs added for a study of the band edges with spin–orbit coupling (methods run: r²SCAN+SOC) used 6.9 vCPU-minutes.", "A calculation may also rest on runs that weren't added for it."]}}